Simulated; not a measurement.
{"film": "amorphous La₂Hf₂O₇", "guest": "La", "charge": "+3", "method": "Plane-wave PAW DFT in our DFT code, at Γ, in fixed periodic cells with one added atom of the guest. Many starts were proposed by a learned potential, and r²SCAN found every structure here, with a cutoff of 330 eV, coarse grids and a held total spin. Energies are single points at those structures, with a free spin and the program's search for lower electronic states, in r²SCAN, r²SCAN+rVV10 and PBEsol at 570 eV, and in HSE06 and DD-PBE0 at 510 eV. (The cutoffs are smooth, and the program's warnings quote their upper ends, 10% higher.) Another method may prefer another site, spin or path than r²SCAN's. DD-PBE0 is PBE0 with 1/ε∞ of exact exchange, here 0.24. A full shell with a wide gap was tested for a magnetic state only in r²SCAN. There is no spin–orbit coupling, and no thermal or zero-point term. A cell's highest filled and lowest empty Kohn–Sham levels are given where they lie at the guest, shifted for its images, which can put them outside the gap.", "cells": "The film is modelled by 6 periodic cells, with no surface, which were chosen from 8 for a low energy and a wide gap. First the learned potential PET-MAD-S 1.6 quenched them from the melt at a median rate of about 80 K/ps, with springs to keep hot anions from pairing. r²SCAN, in an earlier build of our DFT code, then aged each by keeping whichever of over 100 local disturbances lowered it, and r²SCAN+rVV10 relaxed it to zero stress. This record uses 2 of them.", "check_against_measurements": "This film and charge haven't been checked. In the method's main check, which it missed, singly charged ions' barriers in SiO₂ and As₂Se₃ were about a quarter too low. Six looser comparisons were from 56% too low to 31% too high, and four disputed or doubtful measurements were missed by factors of 2 to 9.", "known_errors": "Cells' barriers scatter by a median 21% of their mean. A missed chain leaves a barrier too high, and a missed site too low. Searched twice as hard from another seed, 11 barriers under 2.8 eV moved by a mean of 7% (37% at worst). Higher ones are usually too high: 11 moved by a mean of 12% (39% at worst), mostly downwards. The RPA, at r²SCAN's structures, differed from 113 full shells' barriers by a mean of 4%, and VASP's r²SCAN from 14 barriers by 1%. In cells four times as large, 9 barriers at charge +1 moved by a mean of 1.4%, and 3 other saddles weren't found again. Real films have rarer and deeper traps, and other defects, than a few small cells do.", "film_alone": {"atoms_in_a_cell": {"Hf": 20, "La": 20, "O": 70}, "density_g_per_cm3": 7.73, "r²SCAN_permittivity_at_Γ_as_a_median_of_three_cells": {"static": 21.91, "optical": 4.13}, "gap_at_Γ_eV": {"r²SCAN": 4.1, "r²SCAN+rVV10": 4.03, "PBEsol": 3.6, "HSE06": 5.19, "DD-PBE0": 5.84}}, "definitions": "A cell's barrier is the highest top on the lowest chain of hops found that takes the guest from its lowest site to a site at least 10 Å away, and counts from the lowest site. The search, in r²SCAN, pulled the guest from the low sites in many directions, ran elastic bands between some of them, converged the saddles that mattered, and relaxed to both sides of each. The other methods were run only at the first site and r²SCAN's one or two highest tops, so they can miss their own highest. It's that atom's own barrier, with no field and no other defect. The charge is the whole cell's, and the barrier has no correction for its images. The film's strain energy is that of its atoms as they stand, with the guest taken away, over the untouched film. Its lasting change compares the last site with the first, each emptied and relaxed. Two of the film's atoms count as bonded up to 0.33 Å over their covalent radii's sum, unless both are Si, Ge, B or P and they share two or more N, O or C neighbours. A bond is listed as broken or made only if their distance also changes by over 0.5 Å, and a metal's contacts with metals, Si or Ge aren't listed.", "this_charge's_mean_energy_over_the_stablest_at_mid-gap_eV": {"r²SCAN": 0.0, "HSE06": 0.0}, "mean_barrier_eV": {"r²SCAN": 3.76, "r²SCAN+rVV10": 3.78, "PBEsol": 3.36, "HSE06": 3.71, "DD-PBE0": 3.73}, "methods_spread_percent_of_r²SCAN's": 11, "methods_agree_on_the_cells'_order": true, "rates": {"about": "log₁₀ of the rate a second of such a move, from each method's mean barrier, with an assumed prefactor of 10¹³ a second, no field, and the film and the charge unchanged. An error of 0.2 eV is 1.5 powers of ten at 400 °C.", "100 °C": {"r²SCAN": -37.8, "r²SCAN+rVV10": -38.1, "PBEsol": -32.4, "HSE06": -37.1, "DD-PBE0": -37.4, "r²SCAN's_slowest_and_fastest_cells": [-46.4, -29.2]}, "400 °C": {"r²SCAN": -15.2, "r²SCAN+rVV10": -15.3, "PBEsol": -12.2, "HSE06": -14.8, "DD-PBE0": -14.9, "r²SCAN's_slowest_and_fastest_cells": [-19.9, -10.4]}}, "by_cell": {"cell 1": {"search": "11 paths that a learned potential proposed, 206 pulls and 10 bands met 122 sites and 40 converged saddles, in 11,769 force calls, of which the last 5,021 gained little or nothing.", "barrier_eV": {"r²SCAN": 3.12, "r²SCAN+rVV10": 3.14, "PBEsol": 2.76, "HSE06": 3.05, "DD-PBE0": 3.07}, "r²SCAN": {"lowest_site": {"film's_bonds_changed": {"broken": {"La–O": 9}, "made": {"Hf–O": 1, "La–O": 6}}, "neighbours_Å": "O 2.31, O 2.36, O 2.41, O 2.55, O 2.57, O 2.65, O 2.72", "guest's_Bader_charge_e": 2.08, "cell's_moment_μB": 0, "film's_strain_energy_eV": 5.07, "atoms_within_3.6_Å_of_the_guest_xyz": "O 0.41 2.11 -0.85; O 0.98 0.64 2.06; O -1.93 0.32 -1.41; O -1.80 1.43 1.10; O 1.68 -1.88 0.54; O -1.99 -1.57 0.78; O 2.68 0.41 -0.29; Hf -3.16 0.02 0.11; Hf 2.72 -0.36 1.66; La 0.23 -3.09 -0.97; O 0.71 -1.60 -2.96; La 0.61 3.05 1.54; Hf 2.41 2.10 -1.40"}, "highest_top": {"distance_from_the_lowest_site_Å": 9.4, "film's_bonds_changed_since_then": {"broken": {"Hf–O": 2, "La–O": 9}, "made": {"La–O": 12}}, "neighbours_Å": "O 2.17, O 2.25, O 2.26, O 2.48, O 2.77, O 2.78, La 3.29", "guest's_Bader_charge_e": 2.04, "cell's_moment_μB": 0, "film's_strain_energy_eV": 7.69, "atoms_within_3.6_Å_of_the_guest_xyz": "O 1.63 0.42 -1.37; O 0.53 1.67 1.41; O -1.40 -0.99 1.47; O -0.74 -2.18 -0.92; O 1.75 -1.67 1.34; O -2.42 0.80 -1.11; La 0.10 -0.88 -3.05; La -2.55 1.68 1.20; La 2.29 0.31 2.51; Hf -2.21 -2.62 0.45"}, "hops": [{"top_eV": 1.81, "neighbours_at_the_top_Å": "O 2.25, O 2.30, O 2.33, O 2.53, O 2.54, O 2.80", "next_site_eV": 1.44, "neighbours_there_Å": "O 2.23, O 2.29, O 2.44, O 2.48, O 2.59, O 2.65", "guest_moves_Å": 2.6, "film's_largest_move_Å": 1.0, "lesser_sites_passed": 1}, {"top_eV": 1.89, "neighbours_at_the_top_Å": "O 2.30, O 2.31, O 2.32, O 2.45, O 2.56, O 2.92", "next_site_eV": 1.05, "neighbours_there_Å": "O 2.32, O 2.37, O 2.37, O 2.40, O 2.46, O 2.78", "guest_moves_Å": 1.3, "film's_largest_move_Å": 2.3}, {"top_eV": 1.76, "neighbours_at_the_top_Å": "O 2.22, O 2.22, O 2.46, O 2.54, O 2.56, La 3.09", "next_site_eV": 0.17, "neighbours_there_Å": "O 2.24, O 2.34, O 2.38, O 2.40, O 2.51, O 2.99", "guest_moves_Å": 2.5, "film's_largest_move_Å": 1.1}, {"top_eV": 2.34, "neighbours_at_the_top_Å": "O 2.12, O 2.23, O 2.33, O 2.39, O 3.10", "next_site_eV": 0.85, "neighbours_there_Å": "O 2.21, O 2.31, O 2.32, O 2.44, O 2.65", "guest_moves_Å": 4.7, "film's_largest_move_Å": 1.9, "lesser_sites_passed": 3}, {"top_eV": 2.32, "top_is": "the highest point of a pull or a band, as no saddle converged", "neighbours_at_the_top_Å": "O 2.12, O 2.26, O 2.50, O 2.54, O 2.75, O 2.78, La 3.07, O 3.20", "next_site_eV": 2.0, "neighbours_there_Å": "O 2.17, O 2.23, O 2.38, O 2.58, O 2.64, O 2.94, La 3.09", "guest_moves_Å": 1.2, "film's_largest_move_Å": 0.7}, {"top_eV": 3.12, "neighbours_at_the_top_Å": "O 2.17, O 2.25, O 2.26, O 2.48, O 2.77, O 2.78, La 3.29", "next_site_eV": 0.17, "neighbours_there_Å": "O 2.31, O 2.37, O 2.40, O 2.54, O 2.54, O 2.66, O 2.77, O 3.31", "guest_moves_Å": 3.8, "film's_largest_move_Å": 1.5, "lesser_sites_passed": 1}], "film's_bonds_changed_at_the_end": {"broken": {"Hf–O": 1}, "made": {"La–O": 1}}, "lasting_change_in_the_film_eV": 0.06}}, "cell 2": {"search": "8 paths that a learned potential proposed, 143 pulls and 5 bands met 131 sites and 36 converged saddles, in 9,806 force calls, of which the last 4,811 gained little or nothing.", "barrier_eV": {"r²SCAN": 4.4, "r²SCAN+rVV10": 4.42, "PBEsol": 3.96, "HSE06": 4.37, "DD-PBE0": 4.4}, "r²SCAN": {"lowest_site": {"film's_bonds_changed": {"broken": {"Hf–O": 3, "La–O": 11}, "made": {"Hf–O": 4, "La–O": 12}}, "neighbours_Å": "O 2.31, O 2.38, O 2.41, O 2.42, O 2.54, O 2.65, O 2.96, La 4.11", "guest's_Bader_charge_e": 2.12, "cell's_moment_μB": 0, "film's_strain_energy_eV": 5.79, "atoms_within_3.6_Å_of_the_guest_xyz": "O 1.03 1.26 1.63; O -1.38 -0.06 1.93; O -2.22 -0.50 -0.79; O 2.26 0.32 -0.81; O 0.61 -2.42 0.47; O 0.20 1.62 -2.08; O 0.74 -1.38 -2.51; Hf 1.84 0.48 -2.77; Hf -3.25 -0.34 1.00; Hf 1.29 0.11 3.18; Hf 1.23 -2.94 -1.29; O 2.63 -1.03 2.09"}, "highest_top": {"distance_from_the_lowest_site_Å": 9.8, "film's_bonds_changed_since_then": {"broken": {"Hf–O": 4, "La–O": 19}, "made": {"Hf–O": 5, "La–O": 14}}, "neighbours_Å": "O 2.25, O 2.31, O 2.37, O 2.46, O 2.49, O 2.88", "guest's_Bader_charge_e": 2.07, "cell's_moment_μB": 0, "film's_strain_energy_eV": 7.89, "atoms_within_3.6_Å_of_the_guest_xyz": "O 1.48 1.67 -0.22; O -0.33 -1.32 -1.87; O -0.06 -1.95 1.35; O -0.56 1.76 -1.62; O -1.31 0.93 1.91; O 2.39 -1.59 0.25; La 0.86 2.39 2.01; La -2.59 -1.87 1.08; La 0.18 0.33 -3.40; O 1.82 0.14 2.94; La 0.89 -3.29 -0.79; Hf 2.02 -1.81 2.26"}, "hops": [{"top_eV": 3.47, "neighbours_at_the_top_Å": "O 2.19, O 2.21, O 2.44, O 2.48, O 2.55, O 2.87, O 3.02", "next_site_eV": 0.96, "neighbours_there_Å": "O 2.25, O 2.31, O 2.34, O 2.37, O 2.63, O 2.72", "guest_moves_Å": 3.0, "film's_largest_move_Å": 3.8, "lesser_sites_passed": 4}, {"top_eV": 2.42, "top_is": "the highest point of a pull or a band, as no saddle converged", "neighbours_at_the_top_Å": "O 2.25, O 2.31, O 2.31, O 2.33, O 2.39, O 3.11, O 3.17", "next_site_eV": 0.71, "neighbours_there_Å": "O 2.28, O 2.31, O 2.40, O 2.41, O 2.46, O 2.66", "guest_moves_Å": 0.4, "film's_largest_move_Å": 1.1, "lesser_sites_passed": 1}, {"top_eV": 3.33, "neighbours_at_the_top_Å": "O 2.23, O 2.29, O 2.31, O 2.35, O 2.61, O 2.71, O 3.03, La 3.20, O 3.28", "next_site_eV": 0.58, "neighbours_there_Å": "O 2.28, O 2.29, O 2.35, O 2.41, O 3.02, O 3.19", "guest_moves_Å": 5.1, "film's_largest_move_Å": 3.6, "lesser_sites_passed": 2}, {"top_eV": 2.29, "neighbours_at_the_top_Å": "O 2.20, O 2.38, O 2.43, O 2.46, O 2.51, O 2.74, O 3.32", "next_site_eV": 0.58, "neighbours_there_Å": "O 2.28, O 2.37, O 2.39, O 2.45, O 2.56, O 2.56, O 3.19", "guest_moves_Å": 3.6, "film's_largest_move_Å": 3.5, "lesser_sites_passed": 8}, {"top_eV": 4.17, "neighbours_at_the_top_Å": "O 2.20, O 2.31, O 2.38, O 2.46, O 2.57, O 2.73, O 2.96, La 3.13", "next_site_eV": 2.26, "neighbours_there_Å": "O 2.32, O 2.41, O 2.44, O 2.45, O 2.45, O 2.46, O 2.95", "guest_moves_Å": 6.0, "film's_largest_move_Å": 1.4, "lesser_sites_passed": 12}, {"top_eV": 4.4, "neighbours_at_the_top_Å": "O 2.25, O 2.31, O 2.37, O 2.46, O 2.49, O 2.88", "next_site_eV": 1.57, "neighbours_there_Å": "O 2.33, O 2.41, O 2.43, O 2.44, O 2.55, O 2.57, O 2.94", "guest_moves_Å": 6.5, "film's_largest_move_Å": 2.7, "lesser_sites_passed": 5}], "film's_bonds_changed_at_the_end": {"broken": {"Hf–O": 4, "La–O": 18}, "made": {"Hf–O": 6, "La–O": 16}}, "lasting_change_in_the_film_eV": 0.33}}}, "run_times": ["further relaxations at one charge, in r²SCAN at the searches' cutoff, in our DFT code, 2 runs (111 atoms): 82 to 119 s each on one H100.", "a stretch of the search for hops, in r²SCAN at the searches' cutoff, in our DFT code, 4 runs (111 atoms): 419 to 896 s each on one H100.", "searches for saddles and their ends with a learned potential, and not DFT, 4 runs (111 atoms): 559 to 908 s each on one shared H100.", "saddles from proposed paths, in r²SCAN at the searches' cutoff, in our DFT code, 2 runs (111 atoms): 204 to 224 s each on one H100.", "bands that could complete a lower chain, in r²SCAN at the searches' cutoff, in our DFT code (111 atoms): 75 s on one H100.", "single points in r²SCAN, with the search for lower states, in our DFT code, 8 runs (110 to 111 atoms): 271 to 1,363 s each on 8 vCPUs (AMD EPYC 9755).", "single points in r²SCAN, then r²SCAN+rVV10, then PBEsol, with the search for lower states, in our DFT code, 4 runs (111 atoms): 306 to 405 s each on 8 vCPUs (AMD EPYC 9755).", "single points in HSE06, then DD-PBE0, with the search for lower states, in our DFT code, 4 runs (111 atoms): 21 to 27 s each on one H100.", "relaxations of the film with the guest taken out, in r²SCAN at the searches' cutoff, in our DFT code, 2 runs (110 atoms): 841 to 1,416 s each on 4 vCPUs (AMD EPYC 9755)."]}